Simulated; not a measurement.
{"title": "Si dissolved in Re", "series": ["Guests in Re, on the host's site", "Si in elemental metals, on the host's site"], "method": "Plane-wave PAW DFT in our DFT code, in a neutral periodic cell of the ideal crystal, of fixed size, at 0 K, with no zero-point energy or spin–orbit coupling. The learned potential PET-OMat-S 1.0 proposed starting structures, and gives none of the values. r²SCAN relaxed them with quicker settings: a 2×2×2 k-mesh, a smearing of 0.2 eV, coarser grids, larger cores for a host's late metals, and plane waves that fade out around 390 eV. r²SCAN's energies are single points at those structures, on a 6×6×5 mesh (interpolated from a coarser one) with that cutoff at 450 eV and a search for lower electronic and magnetic states, and are extrapolated from a smearing of 0.1 eV to none. PBEsol, RPBE and optB86b-vdW gave single points on the coarse mesh, with spin only where r²SCAN has moments and with those structures stretched to each one's own lattice, and take r²SCAN's correction for the mesh.", "definitions": "A solution energy is that of putting one guest atom in the crystal, and is positive where that costs energy. The guest comes from diamond-cubic Si. A removed host atom joins the host. A relaxation volume is by how much the defect would swell the crystal at a fixed shape (which the bulk modulus also assumes), from the cell's pressure. The strain energy is roughly what that swelling would take off the solution energy, and hasn't been taken off. A route's highest saddle includes the making of any vacancy, and so is its activation energy in equilibrium, along its easiest direction. Routes and sites that aren't listed aren't compared, and may be lower.", "known_errors": "These solution energies haven't been checked against measurements. In metals, solutes' activation energies by vacancies were on average 6% off the measured ones, and their differences 74%. That misses our mark for the differences. In tests, a final mesh 1.6 times as dense moved 9 solution energies by 0.03 eV on average (0.9% of their size, and 0.06 eV at most). Cells of twice the size moved 15 solution energies by 0.05 eV on average (1.4% of their size, and 0.19 eV at most). VASP in our DFT code's place moved 9 solution energies by 0.01 eV on average (0.3% of their size, and 0.03 eV at most).", "host": {"name": "Re", "structure": "hexagonal close-packed", "space_group": "P6_3/mmc (194)", "r²SCAN lattice constants, Å": [2.759, 2.759, 4.46], "r²SCAN bulk modulus, GPa": 387, "supercell": "96 sites, at least 11.04 Å from their images"}, "sites": {"on the Re site": {"solution energy, eV": {"r²SCAN": -0.08, "PBEsol": -0.1, "RPBE": 0.02, "optB86b-vdW": 0.12}, "agreement": "r²SCAN, PBEsol, RPBE and optB86b-vdW put it from -0.10 to 0.12 eV, a spread of 275% of r²SCAN's value, and differ on its sign.", "in r²SCAN": {"guest's nearest atoms' distances, Å": {"Re": [2.74, 2.74, 2.75, 2.75, 2.75, 2.75, 2.75, 2.75, 2.75, 2.75, 2.75, 2.75]}, "guest's Bader charge, e": -0.03, "guest's Bader volume, Å³": 12.8, "guest's moment, μB": 0.0, "relaxation volume, Å³": -1.7, "those distances in the perfect crystal, Å": {"Re": [2.74, 2.74, 2.74, 2.74, 2.74, 2.74, 2.76, 2.76, 2.76, 2.76, 2.76, 2.76]}, "guest's distance from the site, Å": 0.01, "largest move of a host atom, Å": 0.1, "strain energy of the fixed cell, eV": 0.0, "atoms around the guest (x y z from it, Å)": "Re 1.38 -2.37 0.00; Re 2.74 -0.01 0.00; Re 1.36 -0.79 -2.25; Re 1.36 2.39 0.00; Re 1.36 -0.79 2.25; Re -0.01 1.58 -2.25; Re -0.01 1.58 2.25; Re -1.37 -0.79 2.25; Re -1.37 -0.79 -2.25; Re -1.39 -2.37 0.00; Re -2.75 -0.01 0.00; Re -1.37 2.39 0.00"}}}, "compared": {"each route's highest saddle over the guest on its lowest site, eV": {"by vacancies": {"r²SCAN": 4.52, "PBEsol": 4.75, "RPBE": 4.29, "optB86b-vdW": 4.53}}}, "run_times": ["r²SCAN relaxation of the perfect supercell, in our DFT code (96 atoms): 49 s on 16 vCPUs (AMD EPYC).", "r²SCAN single points at the full cutoff, on the fine mesh with a search for lower electronic states, and on the coarse mesh, in our DFT code, 2 runs (96 atoms): 520 to 900 s each on 16 vCPUs (AMD EPYC).", "single points in PBEsol, RPBE, optB86b-vdW, in our DFT code, 2 runs (96 atoms): 114 to 176 s each on 8 vCPUs (AMD EPYC).", "relaxations of a reference crystal or molecule in each functional, in our DFT code, 4 runs (2 to 8 atoms): 6 to 14 s each on 8 vCPUs (AMD EPYC).", "a search for single sites' forms with the learned potential PET-OMat-S 1.0, which only proposes structures (96 atoms): 33 s on 4 vCPUs (AMD EPYC).", "r²SCAN relaxations of one site, in our DFT code (96 atoms): 61 s on 8 vCPUs (AMD EPYC)."]}